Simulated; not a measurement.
{"formula": "Ba3Al10TiO20", "space_group": "C2/m", "property": "lattice thermal conductivity", "of": {"temperature_K": 600}, "method": {"name": "the phonons' Boltzmann equation with three-phonon, four-phonon and isotope scattering, and wave-like tunnelling between branches, on forces from r²SCAN", "program": "The DFT code, phono3py 4.13 and FourPhonon 1.3, with our own scripts for the force constants", "known_error": "In our test of r²SCAN near 300 K on 44 crystals that are bonded in three dimensions, it lay typically 13% above single crystals' measured values and 50% above polycrystals', and one in ten was off by a factor of 2."}, "notes": ["The crystal is taken as perfectly ordered, and any mixing of its elements on one kind of site, as in a solid solution, would usually lower the conductivity, and greatly if their masses differ widely.", "The conductivity is a mean over directions, for the perfect lattice as it is at 0 K, whether or not that survives to this temperature.", "The force constants were fitted to the forces in 70 randomly displaced supercells, with Born charges found by perturbation theory with r²SCAN.", "The strongest bonds set the cubic forces' share, which says little of a loosely held atom.", "The carriers' medians are weighted by the heat that each mode carries, and that of the free path needn't be the product of the other two. These medians follow whichever modes still carry the heat, so more scattering can raise them.", "Branches are counted from the lowest at each wavevector.", "The phonons' mesh has 162 wavevectors, and a listed mode's share of the heat is that of all its equivalent wavevectors together. The modes nearest Γ also stand for the longer waves that the mesh misses, so their shares, and those of the lowest frequencies, depend on the mesh.", "Tunnelling between branches is in the conductivity, and is left out of the shares of the heat and of the medians.", "An element's sites are numbered in the order in which the structure lists them.", "Wavevectors q are in the reciprocal axes of the conventional cell.", "The remaining notes are on the crystal's structure and ground state.", "In a wide-gap oxide of Ti, V, Nb, Ta, Mo or W, the gap in r²SCAN is typically 0 to 15% below the measured edge of absorption, by our tests."], "values": {"conductivity_W_per_m_K": 2.7, "conductivity_by_axis_W_per_m_K": {"a": 2.7, "b": 2.2, "c": 3.0}, "principal_conductivities_W_per_m_K": [2.2, 2.7, 3.0], "isotopically_pure_conductivity_W_per_m_K": 2.7, "conductivity_in_100_nm_grains_W_per_m_K": 2.2, "conductivity_by_axis_within_one_100_nm_grain_W_per_m_K": {"a": 2.2, "b": 2.0, "c": 2.5}, "frequency_below_which_heat_is_carried_in_100_nm_grains_cm-1": {"50%": 81, "90%": 460}, "percent_of_heat_by_the_lowest_three_branches_in_100_nm_grains": 47, "lattice_thermal_diffusivity_mm2_per_s": 0.89, "isochoric_heat_capacity_MJ_per_m3_K": 2.99, "heat_carriers": {"median_free_path_nm": 24, "median_speed_km_per_s": 3.0, "median_lifetime_ps": 7.4, "percent_of_heat_capacity_that_carries_half_the_heat": 0.31}, "frequency_below_which_heat_is_carried_cm-1": {"50%": 54, "90%": 395}, "percent_of_heat_by_frequency_cm-1": {"0 to 100": 66, "100 to 200": 12, "200 to 300": 7, "300 to 400": 6, "400 to 500": 3, "500 to 600": 1, "600 to 700": 2, "over 700": 3}, "percent_of_heat_by_branch": {"1": 22, "2": 26, "3": 11, "4": 1, "5": 1, "6": 1, "7 to 102": 38}, "modes_that_carry_the_most_heat": [{"branch": 3, "at": "q = (1/3, 0, 0)", "equivalent_wavevectors": 2, "frequency_cm-1": 52, "speed_km_per_s": 6.4, "lifetime_ps": 12, "percent_of_heat": 5.6}, {"branch": 1, "at": "q = (0, 0, 1/9)", "equivalent_wavevectors": 2, "frequency_cm-1": 33, "speed_km_per_s": 4.1, "lifetime_ps": 30, "percent_of_heat": 5.6}, {"branch": 2, "at": "q = (1/3, 0, 0)", "equivalent_wavevectors": 2, "frequency_cm-1": 29, "speed_km_per_s": 3.9, "lifetime_ps": 30, "percent_of_heat": 4.9}, {"branch": 2, "at": "q = (0, 0, 1/9)", "equivalent_wavevectors": 2, "frequency_cm-1": 36, "speed_km_per_s": 4.2, "lifetime_ps": 20, "percent_of_heat": 4.2}, {"branch": 2, "at": "q = (0, 1/3, 0)", "equivalent_wavevectors": 2, "frequency_cm-1": 43, "speed_km_per_s": 4.0, "lifetime_ps": 14, "percent_of_heat": 3.9}, {"branch": 1, "at": "q = (1/3, 0, 0)", "equivalent_wavevectors": 2, "frequency_cm-1": 29, "speed_km_per_s": 3.8, "lifetime_ps": 19, "percent_of_heat": 3.1}, {"branch": 3, "at": "q = (0, 0, 1/9)", "equivalent_wavevectors": 2, "frequency_cm-1": 55, "speed_km_per_s": 5.7, "lifetime_ps": 8.3, "percent_of_heat": 3.0}, {"branch": 2, "at": "q = (1/3, 1/3, 0)", "equivalent_wavevectors": 4, "frequency_cm-1": 49, "speed_km_per_s": 3.7, "lifetime_ps": 8.2, "percent_of_heat": 2.7}], "heat_capacity_weighted_anharmonic_linewidth_percent_of_frequency": 3.6, "cubic_forces_at_classical_thermal_displacements_percent_of_harmonic": 20, "four_phonon_percent_of_heat_carrying_phonons_scattering": 12, "tunnelling_percent_of_conductivity": 36}, "structure": {"cell": {"a": 15.604, "b": 11.39, "c": 4.982, "beta": 107.88}, "sites": [["Ba", "2a", 0, 0, 0], ["Ba", "4i", 0.2785, 0, 0.2514], ["Al", "4h", 0, 0.3637, 0.5], ["Al", "8j", 0.1366, 0.2863, 0.1637], ["Al", "8j", 0.1466, 0.1396, 0.6589], ["Ti", "2b", 0, 0.5, 0], ["O", "4i", 0.1061, 0, 0.5339], ["O", "4i", 0.4372, 0, 0.6066], ["O", "8j", 0.071, 0.3769, 0.8875], ["O", "8j", 0.0849, 0.2552, 0.4328], ["O", "8j", 0.1387, 0.1509, 0.0015], ["O", "8j", 0.2392, 0.3563, 0.3111]], "relaxed_in": "r²SCAN", "starting_structure": "a calculated one from the Materials Project"}, "ground_state": {"method": "r²SCAN", "program": "dft", "energy_above_hull_meV_per_atom": 9, "magnetic_order": "none"}, "notes_on_the_results": {"notes": ["The direction of the lowest principal value lies along b.", "The conductivity would be 10% higher without four-phonon scattering, and unchanged in the relaxation-time approximation.", "Our own correction for the longest sound waves, which phono3py's mesh samples poorly, gives 12% of the conductivity.", "The grains' walls are taken to scatter every phonon. The conductivity in grains includes 0.95 W/(m K) of tunnelling, which was calculated again with the walls' scattering added to the modes' widths. The values by axis within one grain include tunnelling.", "Tunnelling isn't calculated again for the mean values without four-phonon scattering and with one isotope of each element, but is held at 0.95 W/(m K).", "By the fitted force constants, the lowest optical mode at Γ is 69 cm⁻¹, moving the atoms mostly along b, with 87% of its kinetic energy on Ba (67% on Ba1 and 20% on Ba2); and the lowest mode of the waves that double the cell, at the zone-boundary point q = (1, 0, 0), is 49 cm⁻¹, moving the atoms mostly along b, with 67% of its kinetic energy on Ba (36% on Ba2 and 31% on Ba1) and 22% on O. A mode can be low because its atoms are heavy, so these shares needn't show which atom is held most loosely.", "A separate calculation of its harmonic spectrum, by frozen waves, found no imaginary mode at its own wavevectors."]}, "run_times": {"this_property": ["Drawing of randomly displaced supercells: 4 s on 4 vCPUs (AMD EPYC).", "r²SCAN single point, 74 runs: from 7 s (102 atoms, 2 k-points) to 34 s (170 atoms, 6 k-points) on 16 vCPUs (AMD EPYC), summing to 21 min.", "r²SCAN DFPT permittivity and Born charges with their ground state (34 atoms, 24 k-points, further k-points of its own for the field's response): 23 s on 16 vCPUs (AMD EPYC).", "phono3py and FourPhonon, phonon Boltzmann transport with three-phonon scattering and randomly sampled four-phonon processes, after a fit of force constants to given forces (34 atoms, 162 three-phonon q-points): 13 min on 16 vCPUs (AMD EPYC).", "Together these used 9.1 vCPU-hours."]}}